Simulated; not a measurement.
{"formula": "Y3RhPt2GaSn2", "space_group": "Amm2", "property": "orbital make-up of the electronic states", "method": {"name": "r²SCAN, with Löwdin's projections of the states", "program": "our DFT code", "known_error": "In our tests on 61 crystals, our DFT code and VASP agreed within 0.05 eV on a centre and 1 point on a share nine times in ten, but another choice of orbitals often changes a share by 10 to 60% of itself, and typically moves a centre by 0.1 eV, or by 0.3 for an early metal's d and 0.7 for a metal's p."}, "notes": ["Our DFT code projects the states on free atoms' orbitals, made orthogonal by Löwdin's method, and our own script averages over energy, so counts and shares are approximate.", "A shell's centre is the mean energy of the middle 80% of its filled states, over all its element's atoms, and its marks are the means around their 10% and 90% points. Its count includes its share of the bonds, so a formally empty shell has one too.", "Energies are from the Fermi level, and states are counted down to −12 eV, or −17 for Y 4d, Ga 4s, Ga 4p, Sn 5s and Sn 5p. A shell may have gaps between its marks, so its centre is a mean and needn't be a level. Weight in a distant band can pull a mark far out, and the centre too.", "Densities of states are of both spins, and are converged to about 5%, except beside narrow peaks and in dips. Those at the Fermi level are averaged over about 0.1 eV, so beside a steep edge they take in its tail.", "The rest of the states lies in shells that aren't named, such as most elements' outer s, or in no orbital, as between the atoms. Most metals' empty p shells aren't projected on, so their neighbours' counts and shares take in part of that weight.", "The d shell of Y is wide enough to take in part of the neighbours' states, so its weight in the filled states and at the Fermi level can be too high.", "These states are calculated without spin–orbit coupling, which would split Pt 5d and Sn 5p."], "values": {"filled_shells": {"Y 4d": {"electrons_per_atom": 2.1, "centre_eV": -2.69, "lower_mark_eV": -6.3, "upper_mark_eV": -0.3}, "Rh 4d": {"electrons_per_atom": 8.4, "centre_eV": -2.48, "lower_mark_eV": -4.1, "upper_mark_eV": -1.0}, "Pt 5d": {"electrons_per_atom": 9.0, "centre_eV": -3.51, "lower_mark_eV": -4.4, "upper_mark_eV": -2.3}, "Ga 4s": {"electrons_per_atom": 1.2, "centre_eV": -6.51, "lower_mark_eV": -7.9, "upper_mark_eV": -2.5}, "Ga 4p": {"electrons_per_atom": 2.3, "centre_eV": -2.51, "lower_mark_eV": -5.6, "upper_mark_eV": -0.3}, "Sn 5s": {"electrons_per_atom": 1.3, "centre_eV": -7.87, "lower_mark_eV": -9.4, "upper_mark_eV": -3.0}, "Sn 5p": {"electrons_per_atom": 2.8, "centre_eV": -2.98, "lower_mark_eV": -5.6, "upper_mark_eV": -0.5}}, "states_at_the_fermi_level_per_eV_per_atom": 0.46, "mean_states_per_eV_per_atom_in_ranges_from_the_fermi_level": {"−1.5 to 0 eV": 0.57, "−0.3 to 0 eV": 0.56, "0 to 0.3 eV": 0.39, "0 to 1.5 eV": 0.32}, "shares_at_the_fermi_level_percent": {"Y 4d": 39, "Sn 5p": 19, "Ga 4p": 11, "Rh 4d": 9, "Pt 5d": 8, "Sn 5s": 1, "the rest": 13}, "states_at_the_fermi_level_per_eV_per_atom_of_its_element": {"Y 4d": 0.54, "Rh 4d": 0.37, "Pt 5d": 0.16, "Ga 4s": 0.017, "Ga 4p": 0.46, "Sn 5s": 0.015, "Sn 5p": 0.39}}, "structure": {"cell": {"a": 3.785, "b": 13.104, "c": 7.509}, "sites": [["Y", "2a", 0, 0, 0], ["Y", "4d", 0, 0.1981, 0.3738], ["Rh", "2a", 0, 0, 0.5691], ["Pt", "4e", 0.5, 0.1653, 0.0825], ["Ga", "2b", 0.5, 0, 0.3221], ["Sn", "4e", 0.5, 0.1273, 0.7078]], "relaxed_in": "r²SCAN", "starting_structure": "a calculated one from the Open Quantum Materials Database"}, "ground_state": {"method": "r²SCAN", "program": "our DFT code", "energy_above_hull_meV_per_atom": 10, "magnetic_order": "none"}, "notes_on_the_results": {"notes": ["Within 1.5 eV of the Fermi level the density of states, per eV and atom and averaged over about 0.1 eV, is highest (0.74) at −0.35 eV. It stays above half of that from −1.78 to +0.23 eV, which reaches beyond those 1.5 eV. Within 1.5 eV of the Fermi level it is lowest (0.23) at +1.00 eV."]}, "run_times": {"this_property": ["Our DFT code, r²SCAN single point with density of states (9 atoms, 324 k-points, 1,700-point k-mesh for the density of states): 45 s on 16 vCPUs (AMD EPYC)."]}}